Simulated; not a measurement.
{"property": "energy of a planar fault in a random alloy", "host": "AlAs", "host_structure": "zinc-blende", "alloy": "Al(1−x)In(x)As at x = 0.75", "fault": "intrinsic stacking fault on (1 1 1)", "series": ["The intrinsic stacking fault on (1 1 1) in zinc-blende Al(1−x)In(x)As"], "definition": "The energy is the excess over the same cell before it slips, for each unit of area. It's the mean over six planes, each slipped in turn in its three directions, with no atoms changing places, and so with no segregation. The alloy is taken as random, in the host's structure, and needn't be stable so.", "method": "r²SCAN, with plane waves and PAW, in a leaning periodic cell of 144 atoms with no vacuum, and one fault in its 21 Å. The cell is a special quasirandom one of our own making, with as many guests in each plane, annealed so that their pairs, and the changes in those on slipping, are near a random alloy's. Its volume and atoms were relaxed. After each slip the atoms and the cell's height relaxed again. The plane waves faded out smoothly about a cutoff of 390 eV, with Gaussian smearing of 0.02 eV, and energies are taken to zero width. It was relaxed on 2×2×1 k-points, and its energy is on 3×3×1. The DFT code's search for lower electronic states ran on each final structure, and included magnetic ones. HSE06 and PBEsol repeated every slip as single points on r²SCAN's structures, at 300 and 300 eV. The structures were scaled by 0.999 for PBEsol, which brings the pure host to that functional's own volume. HSE06 took the coarser mesh, and its energies add r²SCAN's change from that to the finer one. There is no spin–orbit coupling, and no vibration or temperature. r²SCAN took 3 such cells, from different seeds, and the energy is their mean. The other methods took the first alone, and add r²SCAN's change from that to the mean. The details below are the first's.", "known_errors": "The changes from the pure host missed their check against six measured alloys, of Cu, Ag, Ni and Ge. All fell, as measured, but five fell too far, and the median error was 91% (19 mJ/m²). In Cu that can take the energy below zero, where the measured ones stay positive. The one semiconductor was GeSi, whose measured change is within its own error. Real alloys needn't be random. Denser k-meshes moved three metallic alloys' energies by about 2 mJ/m² or less, which is up to a third of a small one. Six pure metals in this short cell were within 3 mJ/m² of their own records, which is 16% for Ag. Dilute cells from different seeds can be alike, and then understate the error.", "fault_energy_mJ_per_m2": {"r2SCAN": 26.3, "HSE06": 23.7, "PBEsol": 26.4}, "agreement": "The methods agree on the sign. They span 2.7, or 11% of their mean size.", "by_cell_r2SCAN_mJ_per_m2": [25.4, 27.7, 25.8], "by_slip_mJ_per_m2": {"r2SCAN": [23.0, 24.0, 28.2, 23.2, 33.7, 26.0, 24.6, 28.1, 20.8, 25.2, 26.8, 29.4, 27.7, 23.7, 20.6, 22.1, 28.9, 21.6], "HSE06": [20.6, 21.4, 25.5, 20.6, 30.6, 23.4, 21.9, 25.3, 18.2, 22.6, 24.2, 26.6, 25.0, 21.2, 18.2, 19.6, 26.1, 19.1], "PBEsol": [23.8, 24.5, 27.9, 23.6, 32.2, 26.1, 24.9, 27.6, 21.6, 25.2, 26.9, 28.7, 27.5, 24.2, 21.6, 22.9, 28.6, 22.6]}, "standard_deviation_of_single_slips_r2SCAN_mJ_per_m2": 3.5, "at_the_fault_r2SCAN": {"on_the_coarser_mesh_mJ_per_m2": 25.4, "expansion_along_the_normal_ang": 0.022, "bonds_across_a_plane": {"Al–As": {"count": 9.0, "mean_ang": 2.481}, "As–In": {"count": 27.0, "mean_ang": 2.64}}}, "before_the_slip_r2SCAN": {"a_ang": 5.996, "a_over_the_host's": 1.0559, "bonds_in_the_cell": {"Al–As": {"count": 72.0, "mean_ang": 2.483}, "As–In": {"count": 216.0, "mean_ang": 2.637}}, "mean_bader_charges_e": {"In": 0.85, "Al": 2.08, "As": -1.16}, "cell_ang": [[12.721, -7.344, 0.0], [0.0, 14.688, 0.0], [0.0, 0.0, 20.773]], "atoms_ang": ["In 2.055 1.229 0.346", "In 4.184 4.904 0.438", "In 6.354 1.225 0.432", "In 8.512 4.930 0.488", "In 10.597 1.223 0.486", "Al -0.031 12.300 0.402", "In 2.067 8.580 0.440", "In 4.215 -2.426 0.381", "In 6.433 8.564 0.515", "In 8.557 -2.522 0.460", "Al 10.647 -6.126 0.419", "Al -0.001 4.839 0.389", "As 2.145 1.274 2.993", "As 4.352 4.996 3.079", "As 6.472 1.268 3.064", "As 8.366 4.827 3.130", "As 10.443 1.265 3.127", "As -0.035 12.263 2.878", "As 2.116 8.593 3.051", "As 4.260 -2.439 3.006", "As 6.510 8.473 3.174", "As 8.493 -2.612 3.095", "As 10.504 -6.081 2.902", "As 0.016 4.904 2.864", "In 4.305 2.498 3.914", "Al 6.401 6.098 3.938", "Al 8.439 2.479 3.930", "In 10.554 6.136 3.835", "In -0.054 9.808 3.894", "In 2.093 -1.210 3.856", "In 4.306 9.772 3.898", "In 6.400 -1.224 3.904", "Al 8.526 -4.946 3.889", "In 10.611 -1.266 3.927", "In -0.054 2.458 3.851", "In 2.116 6.117 3.902", "As 4.325 2.541 6.544", "As 6.385 6.010 6.425", "As 8.382 2.496 6.415", "As 10.640 6.106 6.460", "As -0.022 9.633 6.533", "As 2.083 -1.209 6.491", "As 4.250 9.786 6.517", "As 6.357 -1.205 6.521", "As 8.631 -4.848 6.374", "As 10.709 -1.313 6.584", "As -0.105 2.505 6.503", "As 2.005 6.163 6.538", "In -0.024 0.043 7.451", "In 2.090 3.673 7.377", "In 4.213 0.048 7.395", "Al 6.386 3.679 7.305", "In 8.527 0.010 7.333", "In 10.588 3.639 7.345", "Al -0.019 7.290 7.358", "In 2.078 10.999 7.398", "In 4.253 7.293 7.333", "In 6.434 -3.694 7.314", "In 8.508 7.362 7.324", "Al 10.606 -3.685 7.352", "As -0.028 0.019 10.116", "As 2.110 3.514 10.002", "As 4.070 0.097 10.029", "As 6.424 3.686 9.786", "As 8.477 0.004 9.961", "As 10.741 3.754 9.979", "As 0.003 7.275 9.828", "As 1.994 11.098 10.030", "As 4.275 7.333 9.962", "As 6.320 -3.646 9.937", "As 8.630 7.440 9.972", "As 10.565 -3.817 9.847", "Al 2.027 1.211 10.865", "In 4.260 4.833 10.782", "In 6.316 1.243 10.817", "In 8.535 4.935 10.778", "In 10.644 1.243 10.784", "Al 0.001 12.311 10.831", "In 2.095 8.563 10.788", "In 4.191 -2.394 10.855", "In 6.423 8.586 10.846", "In 8.483 -2.483 10.847", "Al 10.641 -6.090 10.841", "In -0.038 4.804 10.788", "As 1.969 1.305 13.337", "As 4.290 4.860 13.412", "As 6.330 1.103 13.463", "As 8.513 4.895 13.405", "As 10.615 1.166 13.403", "As 0.017 12.261 13.299", "As 2.153 8.529 13.416", "As 4.308 -2.353 13.488", "As 6.504 8.650 13.474", "As 8.337 -2.500 13.504", "As 10.591 -5.937 13.353", "As -0.036 4.750 13.439", "In 4.177 2.393 14.320", "In 6.400 6.154 14.291", "In 8.476 2.413 14.279", "In 10.639 6.225 14.224", "In 0.011 9.799 14.257", "In 2.099 -1.149 14.300", "In 4.283 9.824 14.285", "Al 6.338 -1.228 14.300", "Al 8.521 -4.853 14.258", "In 10.556 -1.306 14.290", "Al -0.032 2.425 14.271", "In 2.108 6.040 14.287", "As 4.098 2.386 16.970", "As 6.400 6.122 16.908", "As 8.490 2.472 16.902", "As 10.770 6.218 16.870", "As 0.014 9.773 16.883", "As 2.095 -1.069 16.960", "As 4.198 9.793 16.904", "As 6.196 -1.135 16.783", "As 8.513 -4.873 16.731", "As 10.576 -1.260 16.905", "As 0.112 2.358 16.796", "As 2.121 5.938 16.925", "Al 0.031 0.051 17.763", "Al 2.072 3.601 17.733", "Al 4.187 0.029 17.713", "In 6.296 3.639 17.739", "In 8.411 -0.020 17.728", "In 10.636 3.731 17.771", "In 0.011 7.289 17.778", "In 2.091 11.104 17.767", "In 4.225 7.309 17.763", "In 6.369 -3.639 17.678", "In 8.560 7.377 17.738", "In 10.680 -3.747 17.732", "As -0.119 -0.048 20.278", "As 2.003 3.721 20.226", "As 4.225 0.027 20.188", "As 6.363 3.705 20.354", "As 8.485 -0.042 20.352", "As 10.701 3.724 20.409", "As -0.030 7.195 20.412", "As 1.974 11.093 20.392", "As 4.256 7.389 20.382", "As 6.380 -3.677 20.317", "As 8.622 7.423 20.378", "As 10.737 -3.783 20.388"]}, "run_times": ["r²SCAN relaxation of the perfect crystal, in the DFT code (2 atoms): 7 s on 8 vCPUs (AMD EPYC).", "r²SCAN relaxation and single point of the perfect alloy, in the DFT code, 3 runs (144 atoms): 756 to 1,132 s each on 16 vCPUs (AMD EPYC, AMD EPYC 9755, Intel Xeon).", "r²SCAN relaxation and single point of the alloy, slipped on one plane, in the DFT code, 54 runs (144 atoms): 567 to 1,980 s each on 16 vCPUs (AMD EPYC, AMD EPYC 9755, Intel Xeon).", "HSE06 single points on r²SCAN's structures, in the DFT code (144 atoms): 10,741 s on 32 vCPUs (AMD EPYC 9755).", "PBEsol search for the perfect crystal's volume, in the DFT code (2 atoms): 4 s on 8 vCPUs (AMD EPYC).", "PBEsol single points on r²SCAN's structures, in the DFT code, 19 runs (144 atoms): 146 to 522 s each on 16 vCPUs (AMD EPYC, Intel Xeon, Intel Xeon 6975P-C)."]}